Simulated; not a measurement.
{"material": "amorphous SiO₂/largely crystalline HfO₂ with an oxide layer of 50% Na and 50% Tc, at 10.9×10¹⁴ cations/cm²", "family": "thinner and thicker dipole layers between amorphous silica and largely crystalline hafnia", "design": {"dopant": "Na", "codopant": "Tc", "share": 50, "cations": 12}, "added_cations_1e14_per_cm2": {"Na": 5.44, "Tc": 5.44}, "method": "Learned potentials made this structure. NEP89 quenched the two films, and PET-MAD relaxed them, and then, with every mass set to 25 u, melted the middle of the stack at 5000 K, held it at 3200 K for 4.5 ps, cooled it to 1400 K in 9 ps and then to 100 K, and relaxed it. r²SCAN at 500 eV (PAW, Γ point, dipole correction) then relaxed it for up to 12 steps, towards 0.12 eV/Å. Atoms tagged 0 stayed where the potentials put them, and those tagged 2 moved as one body. The undoped stacks' and crystalline oxides' values were calculated beforehand in the DFT code, with the same PAW files. A threshold shift is the vacuum step of a blank, which is the same stack with a layer of HfO₂, less this stack's. In trials with Tc alone, at eight cations a cell, no chain of bonds joined the silica to the hafnia in 8 of 11 cells. The shift of such a cell is that of two separate faces with the oxide between them, and not of a bonded gate stack. The blank's layer has as many cations as this one. What HSE06 adds to the blank is taken from a blank with eight. No cell was tested for whether bonds still join the silica to the hafnia.", "check_against_measurements": "At this dose the method failed its check. With La, Al and Y, mean shifts from the blank were 0.37 V off, where predicting no shift gives 0.29, though the three came out in the measured order. From the stack with no layer, which wasn't the check's zero, they were 0.20 V off. The measured values were interpolated or scaled from other doses, and the other elements and quantities are unchecked at this one. No measured shift was compared for Na. No measured shift was compared for Tc.", "limits": "There is no silicon channel, gate metal or fixed charge, and the layer was put at the interface by hand. The potentials have no explicit long-range electrostatics. PET-MAD's energies favour large dipoles more than r²SCAN's do, so it probably exaggerates differences between layers. The slab's free faces can set its gap. The melt's height is fixed by an assumed volume for each oxide, which the added thickness mostly repeats.", "note": "This is one small glass. Its step scatters from glass to glass by 0.6 to 1.2 V, depending on the layer, so only the mean of many is a prediction. A state's shares are as the DFT code divides it among the atoms, and another division would give other shares.", "zero_of_the_shifts": "The blank only adds HfO₂ to HfO₂, which should shift nothing, yet its vacuum step lies 0.41 ± 0.05 V from that of the stack with no layer, for an unknown cause. So the zero of these shifts is unsure by about that much, and those from the blank were mostly more negative than the measured ones.", "r2SCAN": {"vacuum_step_hafnia_less_silica_eV": 0.609, "slab_gap_eV": 1.08, "highest_filled_state_shares": {"O": 0.94, "Si": 0.0, "Hf": 0.06, "Na": 0.0, "Tc": 0.0}, "lowest_empty_state_shares": {"O": 0.49, "Si": 0.01, "Hf": 0.0, "Na": 0.01, "Tc": 0.49}, "threshold_shift_V": -2.86, "largest_force_left_eV_per_angstrom": 0.457, "dopants": {"Na": {"effective_coordination_number": 4.27, "oxygen_bond_angstrom": 2.397, "share_of_its_oxygens_on_Si": 0.22, "share_of_its_oxygens_on_Hf": 0.39}, "Tc": {"effective_coordination_number": 3.97, "oxygen_bond_angstrom": 1.721, "share_of_its_oxygens_on_Si": 0.12, "share_of_its_oxygens_on_Hf": 0.24}}, "Si_O_Si_bridges": 44, "oxygens_on_one_Si": 8, "O_O_bonds": 0}, "structure_from_the_learned_potentials": {"cell_angstrom": [10.5, 10.5, 32.0], "elements": "O O O O O Si Si Si Si O Si Si O O O O O O O O Si Si O O Si Si O O O O Si O O Si Si O O Si O O Si Si Si Si O Si O O O O O O Si Si O O O Si O O O O O Si O O O O O Si O O Hf O Hf Hf Hf Hf O O O O O O O O O O O Hf O O O O O O O O O O O O O O Hf Hf Hf O O O O O Hf Hf Hf O O O O O Hf Hf Hf Hf Hf Hf O Hf O Hf Hf O O O O O Hf Hf O O Hf O O O Na O O O O Na O O Na Tc Tc O Tc Na O O O O Tc Tc O O O O Na O O O O O Na O O O O Tc", "tags": "011010011110010011100101011000111100001111111011100001110000000000111001221111211121211221222121121212211212212121211212122122221122111121222112111111111111111111111111111111111111", "positions_angstrom": [[1.5, 6.109, 8.514], [10.268, 2.041, 11.505], [10.09, 9.742, 11.725], [9.453, 1.032, 5.187], [9.822, 7.287, 12.676], [4.208, 8.184, 6.192], [9.647, 2.476, 5.982], [9.317, 5.816, 13.239], [10.498, 8.165, 11.523], [3.625, 9.516, 10.473], [7.602, 3.908, 9.429], [3.072, 6.487, 8.381], [7.533, 4.379, 7.884], [10.009, 4.595, 12.4], [8.498, 3.562, 5.569], [2.8, 2.696, 7.506], [2.293, 1.644, 9.806], [1.3, 3.923, 10.655], [4.875, 5.251, 12.362], [9.347, 2.106, 7.545], [7.524, 4.675, 6.297], [10.256, 3.644, 11.132], [7.769, 8.031, 7.626], [3.993, 3.671, 10.369], [6.704, 9.218, 7.656], [0.455, 7.357, 8.755], [7.773, 5.722, 13.389], [3.265, 4.152, 5.422], [8.193, 6.123, 5.913], [9.105, 8.671, 5.386], [2.591, 2.942, 10.736], [6.027, 2.882, 11.971], [9.287, 0.452, 9.649], [6.719, 1.672, 11.142], [9.963, 10.041, 5.699], [0.976, 9.902, 5.179], [5.645, 8.907, 6.471], [2.952, 1.328, 8.371], [5.654, 0.489, 10.951], [2.784, 2.342, 12.241], [5.287, 4.209, 11.268], [2.582, 8.32, 10.291], [9.448, 0.66, 11.232], [3.775, 8.568, 18.129], [10.029, 7.421, 10.111], [2.338, 2.895, 5.95], [7.985, 0.965, 11.872], [3.435, 6.959, 9.923], [6.479, 4.785, 10.249], [3.351, 7.867, 7.546], [0.69, 3.065, 5.818], [9.98, 10.101, 7.321], [4.397, 5.188, 6.06], [4.912, 10.209, 9.771], [5.891, 9.119, 9.08], [6.772, 2.275, 17.748], [5.934, 4.643, 5.857], [2.359, 10.478, 5.794], [3.961, 5.355, 7.629], [3.424, 9.337, 5.372], [2.252, 0.192, 7.427], [2.692, 1.472, 5.2], [4.458, 0.77, 8.635], [8.807, 7.499, 6.519], [10.143, 7.243, 7.382], [4.354, 6.725, 5.446], [1.465, 8.608, 9.128], [9.127, 4.034, 10.016], [7.172, 2.345, 9.706], [9.003, 0.622, 8.102], [7.481, 0.161, 7.673], [1.66, 8.055, 11.626], [3.802, 5.005, 26.392], [4.952, 3.254, 26.817], [8.115, 4.832, 22.722], [2.639, 1.31, 22.729], [7.414, 8.516, 22.584], [3.005, 8.263, 22.712], [10.202, 3.264, 26.821], [3.758, 10.174, 22.605], [1.988, 4.931, 20.839], [1.307, 3.131, 23.189], [2.51, 3.262, 26.767], [0.095, 2.959, 16.415], [5.273, 5.006, 25.003], [8.86, 3.022, 22.686], [6.424, 5.104, 18.486], [5.272, 8.507, 25.0], [10.199, 10.263, 26.816], [5.915, 6.569, 19.878], [7.757, 10.261, 26.766], [7.799, 8.511, 24.809], [5.273, 1.509, 24.998], [6.654, 1.935, 20.851], [2.508, 10.259, 26.763], [8.784, 0.033, 22.04], [4.605, 4.723, 20.374], [2.552, 1.514, 24.808], [10.497, 9.884, 19.819], [2.55, 8.513, 24.804], [6.525, 10.28, 23.2], [4.95, 10.258, 26.813], [4.947, 6.756, 26.815], [9.147, 0.73, 17.432], [3.035, 3.285, 20.258], [1.138, 10.264, 25.29], [1.938, 10.123, 19.444], [7.801, 5.01, 24.811], [10.198, 6.76, 26.817], [6.749, 5.032, 21.212], [7.756, 6.764, 26.766], [4.388, 2.571, 19.044], [6.391, 3.258, 25.291], [4.967, 4.784, 22.401], [1.141, 3.264, 25.292], [4.137, 6.643, 22.407], [6.782, 6.64, 23.234], [7.802, 1.513, 24.81], [6.312, 8.234, 20.958], [7.76, 3.261, 26.768], [1.072, 5.023, 22.518], [3.8, 8.507, 26.389], [9.05, 8.511, 26.394], [7.6, 1.541, 22.562], [6.387, 6.758, 25.292], [9.054, 5.01, 26.395], [2.506, 6.763, 26.759], [3.806, 1.507, 26.392], [1.429, 6.915, 23.195], [10.406, 9.447, 21.749], [6.389, 10.259, 25.291], [0.022, 8.513, 25.004], [2.242, 1.348, 20.691], [6.349, 3.459, 23.226], [1.951, 8.735, 21.052], [3.791, 3.054, 22.193], [9.054, 1.513, 26.395], [6.164, 3.327, 19.486], [0.024, 1.516, 25.004], [2.551, 5.008, 24.806], [1.136, 6.762, 25.288], [9.223, 7.956, 22.063], [6.846, 9.919, 18.015], [0.022, 5.012, 25.002], [9.025, 8.828, 18.444], [7.17, 0.602, 15.508], [1.601, 0.914, 17.734], [10.04, 5.962, 18.879], [2.217, 4.324, 14.092], [5.406, 10.426, 20.629], [2.854, 3.146, 16.399], [1.427, 5.766, 16.927], [3.067, 6.363, 13.047], [5.382, 7.699, 15.424], [8.489, 5.384, 18.445], [5.002, 6.051, 15.515], [0.691, 6.742, 15.759], [6.21, 4.327, 14.213], [10.222, 7.911, 16.5], [1.914, 7.475, 14.828], [7.002, 7.882, 15.806], [1.454, 3.447, 18.776], [7.471, 0.769, 17.164], [2.848, 2.741, 14.024], [5.144, 8.139, 13.789], [1.147, 10.355, 23.137], [4.491, 2.633, 14.422], [4.367, 8.686, 16.558], [1.719, 6.527, 19.271], [4.421, 7.24, 18.756], [10.184, 5.728, 14.67], [1.866, 1.52, 14.668], [2.151, 8.504, 18.116], [9.791, 5.398, 21.952], [6.43, 6.879, 12.054], [3.987, 9.9, 19.011], [8.43, 3.832, 19.239], [7.756, 7.001, 19.049], [8.543, 5.215, 16.77], [1.492, 2.596, 17.266]]}, "structure_after_r2SCAN": {"cell_angstrom": [10.5, 10.5, 32.0], "elements": "O O O O O Si Si Si Si O Si Si O O O O O O O O Si Si O O Si Si O O O O Si O O Si Si O O Si O O Si Si Si Si O Si O O O O O O Si Si O O O Si O O O O O Si O O O O O Si O O Hf O Hf Hf Hf Hf O O O O O O O O O O O Hf O O O O O O O O O O O O O O Hf Hf Hf O O O O O Hf Hf Hf O O O O O Hf Hf Hf Hf Hf Hf O Hf O Hf Hf O O O O O Hf Hf O O Hf O O O Na O O O O Na O O Na Tc Tc O Tc Na O O O O Tc Tc O O O O Na O O O O O Na O O O O Tc", "tags": "011010011110010011100101011000111100001111111011100001110000000000111001221111211121211221222121121212211212212121211212122122221122111121222112111111111111111111111111111111111111", "positions_angstrom": [[1.5, 6.109, 8.514], [10.254, 2.001, 11.506], [10.023, 9.691, 11.73], [9.453, 1.032, 5.187], [9.847, 7.208, 12.696], [4.208, 8.184, 6.192], [9.647, 2.476, 5.982], [9.234, 5.766, 13.235], [10.477, 8.123, 11.548], [3.617, 9.502, 10.464], [7.582, 3.9, 9.441], [3.072, 6.487, 8.381], [7.533, 4.379, 7.884], [9.943, 4.538, 12.423], [8.498, 3.562, 5.569], [2.8, 2.696, 7.506], [2.292, 1.649, 9.801], [1.285, 3.897, 10.706], [4.829, 5.233, 12.404], [9.347, 2.106, 7.545], [7.524, 4.675, 6.297], [10.232, 3.608, 11.152], [7.769, 8.031, 7.626], [3.984, 3.668, 10.396], [6.704, 9.218, 7.656], [0.449, 7.349, 8.765], [7.684, 5.728, 13.307], [3.265, 4.152, 5.422], [8.193, 6.123, 5.913], [9.105, 8.671, 5.386], [2.591, 2.928, 10.772], [6.015, 2.872, 11.978], [9.288, 0.436, 9.644], [6.698, 1.672, 11.141], [9.963, 10.041, 5.699], [0.976, 9.902, 5.179], [5.645, 8.907, 6.471], [2.952, 1.328, 8.371], [5.64, 0.478, 10.948], [2.807, 2.294, 12.256], [5.281, 4.211, 11.305], [2.566, 8.307, 10.306], [9.426, 0.627, 11.237], [3.199, 8.34, 18.319], [10.024, 7.399, 10.115], [2.338, 2.895, 5.95], [7.96, 0.947, 11.857], [3.431, 6.958, 9.917], [6.453, 4.764, 10.251], [3.351, 7.867, 7.546], [0.69, 3.065, 5.818], [9.98, 10.101, 7.321], [4.397, 5.188, 6.06], [4.902, 10.2, 9.769], [5.887, 9.12, 9.071], [6.158, 1.911, 17.891], [5.934, 4.643, 5.857], [2.359, 10.478, 5.794], [3.961, 5.355, 7.629], [3.424, 9.337, 5.372], [2.252, 0.192, 7.427], [2.692, 1.472, 5.2], [4.458, 0.77, 8.635], [8.807, 7.499, 6.519], [10.143, 7.243, 7.382], [4.354, 6.725, 5.446], [1.46, 8.598, 9.126], [9.117, 4.0, 10.014], [7.154, 2.33, 9.696], [9.003, 0.622, 8.102], [7.481, 0.161, 7.673], [1.636, 8.058, 11.625], [3.098, 4.738, 26.525], [4.248, 2.987, 26.95], [7.485, 4.548, 22.86], [1.935, 1.086, 22.867], [6.724, 8.202, 22.734], [2.301, 8.023, 22.88], [9.498, 2.997, 26.954], [3.061, 9.944, 22.761], [1.285, 4.663, 20.924], [0.626, 2.864, 23.312], [1.806, 2.995, 26.9], [-0.198, 2.601, 16.305], [4.569, 4.738, 25.136], [8.205, 2.753, 22.847], [5.782, 4.771, 18.519], [4.568, 8.24, 25.133], [9.495, 9.996, 26.949], [5.393, 6.282, 19.932], [7.053, 9.994, 26.899], [7.095, 8.244, 24.942], [4.569, 1.242, 25.131], [6.022, 1.677, 20.976], [1.804, 9.992, 26.896], [8.171, -0.149, 22.125], [3.987, 4.516, 20.51], [1.848, 1.247, 24.941], [9.869, 9.611, 19.896], [1.846, 8.246, 24.937], [5.869, 9.992, 23.301], [4.246, 9.99, 26.946], [4.243, 6.488, 26.948], [8.282, 0.234, 17.059], [2.419, 3.075, 20.407], [0.434, 9.997, 25.423], [1.32, 9.873, 19.631], [7.097, 4.743, 24.944], [9.494, 6.493, 26.95], [6.176, 4.752, 21.279], [7.052, 6.497, 26.899], [3.765, 2.332, 19.178], [5.687, 2.991, 25.424], [4.358, 4.59, 22.538], [0.437, 2.997, 25.425], [3.419, 6.395, 22.604], [6.05, 6.324, 23.336], [7.098, 1.246, 24.943], [5.712, 7.913, 21.053], [7.056, 2.994, 26.901], [0.461, 4.768, 22.663], [3.096, 8.24, 26.522], [8.346, 8.243, 26.527], [6.942, 1.277, 22.713], [5.683, 6.49, 25.425], [8.35, 4.743, 26.528], [1.802, 6.495, 26.892], [3.102, 1.24, 26.525], [0.731, 6.682, 23.32], [9.72, 9.202, 21.853], [5.685, 9.992, 25.424], [-0.682, 8.246, 25.137], [1.589, 1.142, 20.8], [5.684, 3.211, 23.347], [1.291, 8.495, 21.185], [3.123, 2.852, 22.336], [8.35, 1.246, 26.528], [5.536, 3.037, 19.607], [-0.68, 1.249, 25.137], [1.847, 4.74, 24.939], [0.432, 6.494, 25.421], [8.535, 7.716, 22.206], [6.238, 9.629, 18.459], [-0.682, 4.744, 25.135], [8.496, 8.52, 18.434], [5.807, -0.034, 15.838], [1.114, 0.647, 17.837], [9.375, 5.687, 18.34], [2.002, 4.035, 14.191], [4.771, 10.136, 20.896], [2.552, 2.683, 16.399], [1.221, 5.716, 16.962], [3.006, 6.103, 13.353], [4.894, 7.664, 15.618], [7.783, 5.039, 18.225], [4.438, 6.03, 15.545], [0.461, 6.682, 15.812], [6.241, 4.407, 14.498], [9.96, 7.86, 16.478], [1.652, 7.393, 14.823], [6.492, 7.705, 16.131], [1.04, 3.294, 18.689], [6.609, 0.326, 17.297], [2.778, 2.516, 14.083], [4.795, 8.201, 13.994], [0.459, 10.094, 23.252], [4.408, 2.527, 14.523], [3.792, 8.562, 16.728], [0.936, 6.264, 19.368], [3.916, 7.0, 18.811], [9.953, 5.629, 14.745], [1.914, 1.134, 14.519], [1.581, 8.254, 18.271], [9.17, 5.135, 22.125], [6.201, 7.014, 12.357], [3.387, 9.644, 19.235], [7.885, 3.57, 19.128], [7.176, 6.66, 18.983], [7.561, 4.754, 16.56], [1.129, 2.293, 17.28]]}, "run_times": ["melt and quench of 2 cells with the learned potential PET-MAD, 64 runs (180 atoms): 3,535 to 6,091 s each on 4 vCPUs (AMD EPYC).", "r²SCAN relaxation, 128 runs (180 atoms): 208 to 1,401 s each on 16 vCPUs (AMD EPYC, Intel Xeon).", "HSE06 single point (180 atoms): 2,008 s on 16 vCPUs (AMD EPYC)."]}